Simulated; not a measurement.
{"formula": "CsPbCrCl6", "space_group": "P312", "property": "Bader charges", "method": {"name": "r²SCAN+U+rVV10 (U = 1 eV on Cr), with Bader's analysis of the density", "program": "our DFT code", "known_error": "In our tests on over 100 crystals, our DFT code's and VASP's mean charges of an element differed by 0.01 e in the median, and by about 0.3 e at most, in perchlorates, where our DFT code's match a calculation with all the electrons."}, "notes": ["A Bader charge is not an oxidation state: in a salt it's usually smaller, and in an alloy it also counts how the atoms share the space.", "Our own script averages the atoms' charges, and gives any maximum of the density on a bond between two like atoms of a non-metal or metalloid to those atoms.", "The values leave out spin–orbit coupling.", "The remaining notes are on the crystal's structure and ground state.", "In our tests on five chlorides and bromides, the gap in r²SCAN with a U was up to 1.5 eV too narrow.", "r²SCAN+U+rVV10 can choose the wrong magnetic order, or give one to a crystal that really has none."], "values": {"mean_charges_e": {"Cs": 0.9, "Pb": 1.34, "Cr": 1.68, "Cl": -0.65}, "mean_basin_volumes_Å3": {"Cs": 39.1, "Pb": 24.8, "Cr": 9.2, "Cl": 32.7}}, "structure": {"cell": {"a": 6.936, "c": 7.329}, "sites": [["Cs", "1a", 0, 0, 0], ["Pb", "1d", "1/3", "2/3", 0.5], ["Cr", "1f", "2/3", "1/3", 0.5], ["Cl", "6l", 0.3938, 0.0552, 0.6909]], "relaxed_in": "r²SCAN+U+rVV10 (U = 1 eV on Cr)", "starting_structure": "a calculated one from the Alexandria database"}, "ground_state": {"method": "r²SCAN+U+rVV10", "program": "our DFT code", "energy_above_hull_meV_per_atom": 86, "magnetic_order": "antiferromagnetic"}, "notes_on_the_results": {"notes": ["The basins leave out 12% of the cell, where the density is under 0.001 electrons per bohr³."]}, "run_times": {"this_property": ["Our DFT code, r²SCAN+U+rVV10 single point with Bader charges (18 atoms, 96 k-points, spin-polarised): 2.2 min on 16 vCPUs (Intel Xeon)."]}}